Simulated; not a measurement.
{"formula": "YbNi2F8", "space_group": "C2", "property": "Bader charges", "method": {"name": "r²SCAN+U (U = 2.4 eV on Ni), with Bader's analysis of the density", "program": "our DFT code", "known_error": "In our tests on over 100 crystals, our DFT code's and VASP's mean charges of an element differed by 0.01 e in the median, and by about 0.3 e at most, in perchlorates, where our DFT code's match a calculation with all the electrons."}, "notes": ["Sites are numbered by element in the order of the structure's list, and are given only where an element's atoms differ by 0.05 e or more.", "A Bader charge is not an oxidation state: in a salt it's usually smaller, and in an alloy it also counts how the atoms share the space.", "Our own script averages the atoms' charges, and gives any maximum of the density on a bond between two like atoms of a non-metal or metalloid to those atoms.", "The values leave out spin–orbit coupling.", "The remaining notes are on the crystal's structure and ground state.", "r²SCAN binds trivalent Yb too weakly, by about 0.6 eV for each Yb atom beyond its usual error, and divalent YbCl₂ by 0.4, in our tests against measurement. It also puts Yb's filled 4f levels too high, which narrows the gap of a compound of divalent Yb or closes it.", "The ground state's two gaps alone don't show whether spin–orbit coupling has inverted the bands.", "Beside the open 4f shell of trivalent Ce, Eu or Yb, the gap in r²SCAN+U usually opens at the 4f levels, and was 4 to 8 times too narrow in our tests on five oxides.", "With spin–orbit coupling a gap in r²SCAN+U is usually too narrow, unless the bands are inverted, so it needn't be nearer the real one than the gap without.", "r²SCAN+U can choose the wrong magnetic order, or give one to a crystal that really has none."], "caution": "The crystal's structure or ground state is in some doubt; see the notes after the results.", "structure": {"cell": {"a": 6.76, "b": 10.831, "c": 4.674, "beta": 131.45}, "sites": [["Yb", "2a", 0, 0, 0], ["Ni", "2b", 0, 0.3008, 0.5], ["Ni", "2b", 0, 0.7115, 0.5], ["F", "4c", 0.1631, 0.1852, 0.4285], ["F", "4c", 0.1689, 0.4159, 0.4471], ["F", "4c", 0.1709, 0.8332, 0.9288], ["F", "4c", 0.1897, 0.5903, 0.9119]], "relaxed_in": "r²SCAN+U (U = 2.4 eV on Ni)", "starting_structure": "a calculated one from the Alexandria database"}, "values": {"mean_charges_e": {"Yb": 2.35, "Ni": 1.63, "F": -0.7}, "charges_of_unlike_sites_e": {"Ni1": 1.74, "Ni2": 1.53, "F1": -0.68, "F2": -0.64, "F3": -0.75, "F4": -0.74}, "mean_basin_volumes_Å3": {"Yb": 12.1, "Ni": 8.1, "F": 12.5}}, "ground_state": {"method": "r²SCAN+U", "program": "our DFT code", "energy_above_hull_meV_per_atom": 91, "magnetic_order": "antiferromagnetic"}, "notes_on_the_results": {"notes": ["The remaining notes are on the crystal's structure and ground state.", "Relaxing the crystal in its magnetic order failed or led to another order, so its structure is not its own minimum."]}, "run_times": {"this_property": ["Our DFT code, r²SCAN+U single point with Bader charges (22 atoms, 180 k-points, spin-polarised): 11 min on 16 vCPUs (Intel Xeon)."]}}